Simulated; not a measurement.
{"formula": "Sc2Co2Sn2C", "space_group": "C2/m", "property": "band gap", "method": {"name": "HSE06, without phonons or spin–orbit coupling", "program": "dft", "known_error": "In our tests HSE06 closed several narrow gaps, of up to 0.3 eV, and an optical one of 0.75 eV. A zero can also be false where the real crystal has a lower symmetry."}, "notes": ["The remaining notes are on the crystal's structure and ground state.", "r²SCAN puts the magnetic metals Cr, Fe and Co too low in energy beside many of their compounds, so one that has been made can seem unstable, most of all where that element is among its competing phases. r²SCAN puts grey tin, the reference for Sn, about 0.1 eV per atom too far below white tin, the metal (against the real difference in Mehl et al., arXiv:2010.07168). So a metal's formation energy can be about 0.1 eV too high for each Sn atom, as our fit to measured intermetallics also finds, with a wide scatter. That changes its energy above the hull only where elemental Sn is a competing phase.", "r²SCAN can give a metal moments that are too large, or that the real one lacks, and can choose the wrong order."], "structure": {"cell": {"a": 10.921, "b": 3.561, "c": 7.174, "beta": 123.3}, "sites": [["Sc", "4i", 0.4588, 0, 0.7553], ["Co", "4i", 0.1773, 0, 0.0448], ["Sn", "4i", 0.1609, 0, 0.6696], ["C", "2a", 0, 0, 0]], "relaxed_in": "r²SCAN", "starting_structure": "a calculated one from the Alexandria database"}, "values": {"band_gap_eV": 0.0}, "ground_state": {"method": "r²SCAN", "program": "dft", "energy_above_hull_meV_per_atom": 105, "band_gap_eV": 0.0, "band_gap_with_spin_orbit_eV": 0.0, "magnetic_order": "antiferromagnetic"}, "run_times": {"this_property": ["HSE06 single point with band energies (14 atoms, 96 k-points, bands at 8 k-points, spin-polarised): 2.2 min on 16 vCPUs (Intel Xeon).", "HSE06 single point (14 atoms, 96 k-points, spin-polarised): 1.8 min on 16 vCPUs (AMD EPYC).", "Together these used 64 vCPU-minutes."]}}